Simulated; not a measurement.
{"material": "amorphous Mo₆₇Si₃₃", "nominal_atomic_percent": {"Mo": 67.0, "Si": 33.0}, "how_its_cells_were_made": "The learned potential PET-MAD-S 1.6 cooled 6 melts of about 100 atoms (starting temperature 2400 to 2900 K) at 26 to 32 K/ps, with its pressure corrected to DFT's, to 45% of their starting temperature, and then to 300 K in a few ps. VASP, in r²SCAN at one k-point, without spin, then relaxed each glass's atoms and volume at 0 K. So fast a quench leaves more disorder than a real glass has, and the composition may really crystallise or unmix.", "cell": "Number 3 of 6. One cell's values scatter about the glass's.", "atoms_in_the_cell": {"Mo": 67, "Si": 33}, "structure": {"method": "A learned potential's quench, relaxed in r²SCAN by VASP.", "cubic_cell_side_angstrom": 11.436, "positions_angstrom": {"Mo": [[10.78, 0.12, 5.81], [3.94, 4.22, 4.34], [6.98, 9.26, 9.05], [8.03, 11.32, 6.82], [2.51, 10.08, 0.83], [5.16, 4.52, 11.02], [3.84, 11.12, 6.18], [4.03, 6.68, 9.33], [6.61, 6.96, 6.8], [6.23, 3.88, 5.7], [4.04, 8.75, 7.75], [0.35, 2.94, 7.07], [0.88, 0.39, 2.75], [3.36, 10.47, 3.44], [7.64, 4.28, 1.04], [7.1, 1.49, 2.28], [3.33, 7.05, 0.46], [3.2, 6.38, 3.45], [5.2, 11.1, 1.57], [9.77, 0.36, 2.7], [2.14, 1.99, 4.36], [1.95, 5.04, 5.99], [9.75, 6.35, 11.23], [9.32, 8.98, 1.73], [8.05, 4.33, 9.86], [4.76, 8.45, 4.85], [4.03, 2.73, 6.72], [10.57, 4.64, 5.25], [10.87, 8.05, 8.87], [10.1, 4.95, 2.43], [1.37, 10.06, 7.58], [9.06, 2.55, 6.18], [1.0, 6.1, 10.04], [9.74, 6.67, 6.47], [1.61, 7.05, 7.51], [0.48, 6.63, 4.21], [10.68, 5.09, 8.37], [7.97, 5.47, 4.3], [0.37, 8.39, 0.15], [7.13, 2.52, 8.0], [0.84, 10.74, 10.1], [0.01, 2.87, 2.09], [6.61, 1.97, 10.84], [9.84, 10.44, 8.8], [8.45, 11.19, 0.07], [6.03, 10.84, 4.39], [4.52, 9.11, 10.76], [2.89, 4.41, 8.39], [4.76, 1.72, 3.81], [0.03, 9.46, 3.35], [1.1, 5.6, 1.32], [8.77, 3.0, 3.57], [6.73, 8.78, 0.73], [10.53, 3.8, 11.18], [8.3, 6.8, 8.91], [2.3, 8.32, 5.34], [5.58, 6.09, 2.04], [5.8, 4.88, 8.3], [2.42, 1.49, 8.83], [7.1, 8.11, 3.59], [5.33, 0.28, 8.38], [1.24, 1.42, 0.12], [6.54, 6.6, 10.85], [3.11, 3.71, 1.84], [3.89, 0.76, 10.92], [8.91, 9.85, 4.57], [11.08, 8.81, 5.99]], "Si": [[5.09, 2.44, 1.22], [4.72, 2.66, 9.22], [3.07, 1.13, 1.91], [3.22, 10.59, 9.13], [4.59, 8.6, 2.19], [8.21, 4.81, 7.15], [7.53, 10.47, 2.5], [6.25, 3.82, 3.13], [1.83, 8.05, 2.33], [8.15, 0.8, 4.55], [1.81, 1.03, 6.57], [6.13, 9.65, 6.65], [11.0, 2.16, 4.46], [9.06, 8.76, 10.61], [6.13, 10.95, 10.68], [10.9, 7.22, 2.04], [2.73, 4.65, 10.99], [9.56, 7.48, 4.0], [1.35, 4.37, 3.58], [4.04, 6.32, 6.66], [2.1, 8.42, 9.69], [11.39, 0.79, 8.16], [9.09, 2.16, 0.94], [0.95, 3.37, 9.6], [5.6, 6.13, 4.61], [11.05, 10.69, 0.84], [1.5, 10.65, 5.04], [6.02, 1.29, 6.04], [8.66, 8.85, 7.12], [7.83, 0.45, 9.22], [9.71, 2.74, 8.72], [10.34, 1.09, 10.48], [8.09, 6.63, 1.76]]}}, "density": {"method": "The volume that VASP's r²SCAN gave after the learned potential's quench.", "known_error": "Against 31 measured amorphous metals it was 3% high on average, and its root-mean-square error in a change was 9%.", "g_per_cm3": 8.17}, "resistivity": {"method": "Calculated by the Kubo–Greenwood formula, in r²SCAN without spin, by our plane-wave PAW DFT code, at 500 eV on a shifted 3×3×3 mesh. The formula's delta function is broadened to a half-width of 0.1 eV at 1/e of its height. The conductivity is averaged over the axes. The structure is VASP's relaxed one, with no thermal motion, so the temperature enters only by the Fermi function. Spin–orbit coupling, localisation beyond the cell, and a real sample's impurities, voids and surfaces are left out.", "known_error": "It narrowly missed our bar on 93 measured amorphous metals with under 40% of Mn, Fe and Co. It was about 10% low on average, and the root-mean-square error of the logarithm was 26% (32% among films), against 53% for one constant. By a split made afterwards, the 71 that are based on transition metals give 21% against 28%, with 83% of clearly different pairs in the right order, where our bar is 85%. All ten that measure over 300 µΩ cm came out at 0.4 to 0.7 of that. Only one of the 93 held nitrogen, and none was a boride or phosphide of an early transition metal.", "at_300_k_microohm_cm": 153.0, "at_other_broadenings_microohm_cm": {"0.05 eV": 155.0, "0.2 eV": 153.0, "0.4 eV": 147.0}, "notes_on_the_results": {"cautions": ["Among the checked alloys that were calculated at 100 to 200 µΩ cm, one constant did as well as this method (22%), so a small difference from another such alloy may not be real."]}}, "density_of_states": {"method": "Our sums over the same levels, in r²SCAN without spin, by our plane-wave PAW DFT code, each broadened by exp(−x²/s²) with s = 0.15 eV, and counting both spins.", "known_error": "It wasn't checked against measurements. A measured Sommerfeld coefficient is larger than the bare one, by the electrons' coupling to vibrations and spins.", "at_the_fermi_level_per_ev_and_atom": 0.62}, "run_times": ["r²SCAN ground state and Kubo–Greenwood sums in our DFT code (100 atoms): 185 s on 16 vCPUs (AMD EPYC)."]}